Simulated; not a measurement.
{"formula": "Rh2FeSb", "space_group": "I4/mmm", "property": "surface energy and work function", "of": {"face": "(1 1 2)", "termination": "Rh2FeSb, with Rh2FeSb at 2.25 Å beneath it as cut"}, "method": {"name": "r²SCAN on a slab", "program": "dft", "known_error": "In our r²SCAN tests on four faces of Fe and Ni, work functions were 0.25 to 1.0 eV too low, and Fe's mean surface energy matched measurement; other magnets' are untested."}, "notes": ["The slab was started in the crystal's magnetic order, and no other was tried at the face.", "The surface stress is rough: in our test on one face of a metal, it went from 0.8 to 1.9 N/m with the mesh and the thickness.", "The moments are sizes, for each element's outermost atoms, however deep those lie. Each is within a sphere whose radius is about 0.4 of its atom's shortest bond, so a change in that bond at the face changes the value by that alone.", "The cut breaks 15.1 Rh–Fe (2.72 Å), 15.1 Rh–Sb (2.72 Å), 7.6 Fe–Sb (2.85 Å) and 7.6 Rh–Rh (2.85 Å) bonds per nm², for the two new faces together.", "The slab is bare and stoichiometric. A learned potential (PET-OMat) chose its cut and starting positions, from which r²SCAN relaxed it. A reconstruction may have been missed, and no other thickness was tried.", "The values leave out spin–orbit coupling.", "The remaining notes are on the crystal's structure and ground state.", "r²SCAN puts the magnetic metals Cr, Fe and Co too low in energy beside many of their compounds, so one that has been made can seem unstable, most of all where that element is among its competing phases.", "r²SCAN can give a metal moments that are too large, or that the real one lacks, and can choose the wrong order."], "values": {"surface_energy_J_per_m2": 1.1, "work_function_eV": 4.5, "tensile_surface_stress_averaged_over_directions_N_per_m": 2.5, "outer_atoms_move_out_from_slab_middle_A": {"Fe": -0.03, "Rh": -0.18, "Sb": 0.26}, "moment_within_spheres_of_topmost_atoms_μB": {"Fe": 3.41}, "their_moment_within_spheres_in_the_crystal_μB": {"Fe": 3.21}}, "structure": {"cell": {"a": 4.029, "c": 7.327}, "sites": [["Rh", "4d", 0, 0.5, 0.25], ["Fe", "2a", 0, 0, 0], ["Sb", "2b", 0, 0, 0.5]], "relaxed_in": "r²SCAN", "starting_structure": "a calculated one from the Materials Cloud three-dimensional crystals database, as copied in the data set Massive Atomic Diversity", "slab": {"atoms": 20, "thickness_A": 11.2, "surface_cell": {"a": 4.64, "b": 5.7, "gamma": 90.0}}}, "ground_state": {"method": "r²SCAN", "program": "dft", "energy_above_hull_meV_per_atom": 115, "magnetic_order": "ferromagnetic"}, "run_times": {"this_property": ["The learned potential PET-OMat, first guess at the structure, which DFT may not use (4 atoms): 9 s on 4 vCPUs (AMD EPYC).", "The learned potential PET-OMat, screening and relaxations of candidate slabs, 3 runs (at most 96 atoms): from 28 s (1 face) to 86 s (13 faces) on 16 vCPUs (AMD EPYC), summing to 2.4 min.", "r²SCAN relaxation in a fixed cell (20 atoms, 56 k-points, spin-polarised, cell with vacuum, 5 steps): 40 s on 16 vCPUs (AMD EPYC).", "r²SCAN single point (20 atoms, 120 k-points, spin-polarised, cell with vacuum): 3.5 min on 16 vCPUs (Intel Xeon).", "r²SCAN single point (4 atoms, 3,480 k-points, spin-polarised): 63 s on 4 vCPUs (AMD EPYC 9R45).", "r²SCAN relaxation in a fixed cell, 4 runs (spin-polarised, cell with vacuum): from 52 s (24 atoms, 49 k-points, 5 steps) to 2.5 min (24 atoms, 40 k-points, 6 steps) on 16 vCPUs (AMD EPYC), summing to 5.7 min.", "r²SCAN single point, 7 runs (spin-polarised): from 44 s (8 atoms, 1,862 k-points) to 1.7 min (24 atoms, 100 k-points, cell with vacuum) on 16 vCPUs (AMD EPYC), summing to 7.9 min.", "r²SCAN single point (4 atoms, 3,724 k-points, spin-polarised): 1.9 min on 4 vCPUs (AMD EPYC).", "Together these used 5.6 vCPU-hours.", "These runs were for 5 cuts of its faces together."]}}